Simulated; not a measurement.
{"formula": "Ba2Mg3F10", "space_group": "C2/m", "property": "point defect", "of": {"defect": "Ba on Mg's site", "site": ["Mg", "4i", 0.4262, 0, 0.5456]}, "method": {"name": "r²SCAN supercell at one k-point, searched from several starting structures in PBEsol, relaxed in VASP, given its energies by single points in our DFT code, corrected for its size, and set against HSE06's band edges", "program": "VASP 6.6.1 for the supercells' structures, with our DFT code for their energies, our DFT code for the band edges and the permittivity, and pydefect 0.10.1 for the correction", "known_error": "This sort of defect wasn't checked systematically, but donors' levels deeper than 0.1 eV were 0.4 eV from measured ones on average, and anion vacancies' 0.6 eV, and localised holes were up to 0.8 eV too deep; formation energies were 0.5 eV off for Schottky and Frenkel pairs, nearly all in halides, and a like calculation of neutral oxygen vacancies was 0.8 eV off. All those tests but the oxygen vacancies' had VASP's energies for the supercells, and not our DFT code's. The cells weren't relaxed again in our DFT code, which would usually change the energies only slightly. A capture's relaxation and emission peak are more sensitive to that."}, "notes": ["An electron that might trap itself beside it wasn't sought. Only the nearest neighbours are listed, so longer bonds may be left out. HSE06 often makes so wide a gap too narrow, by a few tenths of an eV or, in the widest, by over 2 eV, so levels may lie further from one edge or both than is given, and one just inside the true gap may be missed. The edges' error also passes into the formation energies of charged states, and of those with a shallow or localised carrier.", "The remaining notes are on the crystal's structure and ground state.", "The gap of a halide in r²SCAN is typically 25 to 35% too narrow, by our tests."], "caution": "Some of these results are doubtful; see the notes after them.", "values": {"host_band_gap_eV": 9.49, "stable_charges": [1, 0], "transition_levels": [{"charges": "+1/0", "above_valence_band_eV": 2.75, "below_conduction_band_eV": 6.74, "kind": "hole localised at the defect"}], "formation_energy_with_fermi_level_at_valence_band_top_eV": {"+1": -0.59, "0": 2.15, "-1": 11.76, "-2": 21.45}, "formation_energy_with_fermi_level_in_mid_gap_eV": 2.15, "growth_for_these_energies": {"favours_the_defect": "most", "chemical_potentials_from_elements_at_0_K_eV": {"Ba": -10.37, "Mg": -9.39}, "in_equilibrium_with": ["solid BaF₂ from the Materials Project"]}, "opposite_growth": {"chemical_potentials_from_elements_at_0_K_eV": {"Ba": -1.12, "Mg": 0.0}, "in_equilibrium_with": ["solid Ba₂Mg₇F₁₈ (structure by analogy)"], "adds_to_formation_energy_eV": 0.14}, "unpaired_electrons": {"+1": 1, "0": 0}, "capture_of_a_carrier": {"charge_before": 1, "captures": "electron", "zero_phonon_line_eV": 6.74, "relaxation_energy_eV": 2.56, "mean_phonon_energy_meV": 57, "huang_rhys_factor": 45.0, "classical_barrier_to_nonradiative_capture_eV": 1.71, "emission_peak_if_radiative_eV": 4.18, "emission_width_at_300_K_eV": 1.0}}, "structure": {"cell": {"a": 18.487, "b": 5.931, "c": 7.783, "beta": 112}, "sites": [["Ba", "4i", 0.1143, 0, 0.7203], ["Ba", "4i", 0.2172, 0, 0.3154], ["Mg", "4g", 0, 0.2465, 0], ["Mg", "4i", 0.3227, 0, 0.984], ["Mg", "4i", 0.4262, 0, 0.5456], ["F", "4e", 0.25, 0.25, 0], ["F", "4h", 0, 0.2805, 0.5], ["F", "4i", 0.0168, 0, 0.1801], ["F", "4i", 0.2634, 0, 0.7195], ["F", "4i", 0.3664, 0, 0.2566], ["F", "4i", 0.4781, 0, 0.8179], ["F", "8j", 0.1107, 0.2473, 0.0263], ["F", "8j", 0.148, 0.262, 0.4736]], "relaxed_in": "r²SCAN", "starting_structure": "a calculated one from the Materials Project"}, "ground_state": {"method": "r²SCAN", "program": "our DFT code", "energy_above_hull_meV_per_atom": 0, "magnetic_order": "none"}, "notes_on_the_results": {"notes": ["Charges from +2 to −2 were calculated, in a supercell of 60 atoms whose images lie 9.7 Å apart. There, at one mean-value k-point, away from Γ, VASP relaxed 18 defect structures with PBEsol, and then, with r²SCAN, the best at each charge that the defect held. A relaxation stops, often at its first step in the second functional, once it is predicted to gain under 4 meV more in the first or 8 meV in the second, and that gain is counted. One that runs out of steps may have up to 50 meV left. The size correction (after Kumagai and Oba) uses a static permittivity of 8.7 to 11.4 by axis. Of three sites it is on the one that is lowest at a charge of 0, by 0.31 and 0.58 eV in PBEsol. Its other charges were started only there, and on another site its levels may differ.", "Aligned by the mean electrostatic potential, HSE06's valence-band top lies 1.08 eV below r²SCAN's, and its conduction-band bottom 0.26 eV above r²SCAN's, whose gap is 8.15 eV with the supercell's settings. Unless it is said below, a deep level stays put while those edges move, so its depth changes by that edge's shift.", "The formation energies and levels are from single points in our DFT code with r²SCAN, at the same k-point, on the structures that VASP relaxed: the perfect cell's and the defect's at charges of +1, 0, −1 and −2, and also as the trapped hole distorts it. The elements' energies are our DFT code's too, as the chemical potentials are. The structures, the spins, the orbitals that decide which states count and the relaxation that follows a capture are VASP's. So are r²SCAN's own gap and band edges above, and the energy by which the perfect crystal traps a carrier, which therefore compares only roughly with the energies here.", "At the level (+1/0) the hole is localised on a pair of F that were 2.46 Å apart. Its energy is taken from the orbital that it empties, in the distorted cell with that orbital filled, since r²SCAN would spread it out, and moves with the valence-band top from r²SCAN to HSE06. No negative state was found to be stable in the gap (though the crossing (0/−1) lies only 0.13 eV inside the conduction band).", "At a charge of 0, it has 7 F at 2.38 to 2.90 Å, where Mg had 6 F at 1.93 to 2.10 Å, and lies 0.7 Å off the site, and one F atom has moved 0.9 Å away from the defect's site. At a charge of +1 the defect has the localised hole. It is shared by two F, which close from 2.46 to 1.93 Å and hold 63% and 30% of its orbital.", "At a charge of −2 it or the atoms near it can rearrange, but the best such structure that was found misses being stable by 0.33 eV where it comes nearest: it has 7 F at 2.43 to 2.63 Å, where Mg had 6 F at 1.93 to 2.10 Å, and lies 0.5 Å off the site, and one F atom has moved 1.2 Å towards the defect's site.", "At a charge of +1 the defect can capture an electron from the conduction-band bottom, which frees 6.74 eV. The atoms then move, by 6.7 amu^½ Å in mass-weighted distance, and give 2.56 eV to phonons, so the emission peaks at 4.18 eV. Of that relaxation, 0.69 eV is the correction for the cell's size, mostly for the ions' polarisation beyond it. The motion and its forces are only those within the cell. By the forces that set off that motion, the phonons' mean energy is 57 meV, and so the Huang–Rhys factor is 45. That makes the band 0.90 eV wide at half its height in the cold, and 1.00 eV at 300 K. The two states' parabolas cross 1.7 eV up, which is the classical barrier to capture without light. Any error in HSE06's gap passes into these energies. Stiff modes rule the phonons' mean energy, so the Huang–Rhys factor is a lower bound. The electron is taken from its band's edge, though by this method it first traps itself in this crystal, by 0.83 eV, which would lower the zero-phonon line by as much. In our tests in GaN, this method's emission peaks were 0.15 to 0.9 eV too low.", "By this method a hole also traps itself in the perfect crystal, by 1.97 eV, so no more than the rest of its depth binds it to the defect.", "F₂ is taken as no richer than at 1000 K and 1 bar, and all else is at 0 K. With the Fermi level less than 0.59 eV above the valence-band top its energy is below zero, so it would form until it had pushed the Fermi level back. The supercell's shape and volume were held, and the strain around this Ba reaches its images, so the formation energies may be too high or too low."]}, "run_times": {"this_property": ["Our DFT code, r²SCAN single point (30 atoms, 24 k-points): 8 s on 16 vCPUs (Intel Xeon).", "Our DFT code, r²SCAN single point, 6 runs (60 atoms, 1 k-point): from 17 s to 33 s (spin-polarised, charged cell) on 4 vCPUs (Intel Xeon), summing to 2.3 min.", "Our DFT code, HSE06 single point with band energies (30 atoms, 16 k-points, bands at 1 k-point): 2.1 min on 16 vCPUs (AMD EPYC).", "Our DFT code, r²SCAN single point with band energies (30 atoms, 48 k-points, bands at 4 k-points): 13 s on 16 vCPUs (AMD EPYC).", "Our DFT code, r²SCAN single point with band energies (30 atoms, 48 k-points, bands at 12 k-points): 44 s on 4 vCPUs (Intel Xeon).", "Our DFT code, r²SCAN DFPT Γ-point phonons, permittivity and Born charges with their ground state (30 atoms, 24 k-points, further k-points of its own for the field's response): 5 s on one H100 GPU.", "pydefect, finite-size charge corrections, 25 runs: 2 to 4 s each on 4 vCPUs, summing to 64 s.", "Its runs, timed or not, include those on the perfect crystal, and any on an element, but not those behind its hull of competing phases."]}}